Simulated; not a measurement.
{"material": "amorphous B₆₉Mg₂₁Si₁₀ oxide", "nominal_atomic_percent": {"B": 28.22, "Mg": 8.59, "O": 59.1, "Si": 4.09}, "how_its_cells_were_made": "The learned potential PET-MAD-S 1.6 cooled 6 melts of about 99 atoms (starting temperature 2800 to 3400 K) at 77 to 94 K/ps, with its pressure corrected to DFT's, to 45% of their starting temperature, and then to 300 K in a few ps. VASP, in r²SCAN+rVV10 without spin, then relaxed each glass's atoms and volume at 0 K. Springs kept the hot anions from pairing. So fast a quench leaves more disorder than a real glass has, and the composition may really crystallise or unmix.", "cell": "Number 4 of 6. One cell's values scatter about the glass's.", "atoms_in_the_cell": {"B": 28, "Mg": 8, "O": 58, "Si": 4}, "structure": {"method": "A learned potential's quench, last relaxed in r²SCAN+rVV10 by our DFT code.", "cubic_cell_side_angstrom": 10.585, "positions_angstrom": {"B": [[6.83, 4.12, 5.82], [0.99, 2.15, 1.94], [3.58, 1.8, 9.15], [0.69, 6.07, 1.44], [8.87, 5.78, 0.59], [2.38, 2.7, 3.95], [0.0, 9.88, 7.06], [5.49, 8.24, 2.19], [0.74, 5.46, 8.66], [6.87, 5.83, 3.29], [6.4, 6.47, 5.54], [3.31, 8.57, 3.39], [9.08, 3.01, 5.94], [8.66, 10.2, 0.34], [9.41, 4.65, 7.67], [4.48, 0.5, 7.33], [8.19, 7.55, 4.27], [6.07, 1.83, 1.95], [1.39, 8.38, 1.9], [6.49, 10.3, 3.26], [2.81, 7.07, 8.83], [0.29, 10.49, 1.42], [7.09, 4.11, 1.29], [9.7, 9.47, 4.78], [2.4, 4.41, 1.89], [8.08, 2.8, 8.59], [9.12, 0.58, 8.71], [4.24, 6.43, 6.98]], "Mg": [[2.89, 9.02, 6.29], [5.85, 1.82, 4.91], [4.79, 4.18, 3.5], [4.74, 8.84, 8.8], [3.7, 6.53, 1.02], [3.99, 3.47, 6.44], [9.19, 2.58, 1.36], [5.71, 8.97, 5.37]], "O": [[1.66, 1.67, 4.54], [4.58, 1.55, 6.51], [9.18, 8.44, 4.05], [5.31, 7.03, 6.34], [3.35, 7.47, 7.54], [8.44, 4.12, 8.48], [4.71, 9.77, 6.98], [2.28, 1.93, 9.52], [5.96, 7.57, 1.12], [6.6, 0.45, 2.16], [3.48, 5.11, 2.39], [6.56, 4.85, 2.44], [7.3, 2.7, 1.65], [7.18, 5.38, 6.11], [1.29, 9.72, 6.84], [5.87, 6.1, 4.2], [10.12, 6.32, 0.79], [4.02, 0.57, 8.67], [8.32, 0.21, 9.76], [10.09, 10.33, 8.27], [6.89, 2.42, 9.09], [10.14, 5.75, 8.05], [4.39, 2.9, 9.11], [3.8, 8.79, 4.6], [1.28, 0.76, 1.77], [1.04, 4.95, 2.06], [7.7, 3.01, 5.85], [0.94, 4.14, 9.0], [9.61, 9.52, 6.13], [0.52, 9.16, 1.23], [10.41, 2.28, 2.88], [3.92, 5.2, 7.21], [6.23, 8.9, 3.11], [6.52, 0.04, 4.58], [9.6, 0.37, 1.1], [3.58, 7.5, 9.85], [7.97, 6.53, 10.5], [2.64, 4.18, 0.45], [2.15, 2.91, 2.54], [5.61, 3.75, 5.39], [6.49, 8.45, 9.29], [3.19, 3.47, 4.63], [1.64, 6.43, 8.94], [8.06, 6.52, 3.34], [6.15, 4.28, 0.2], [8.17, 9.02, 0.76], [9.76, 4.05, 6.49], [5.32, 1.81, 0.67], [1.66, 7.11, 1.42], [7.3, 7.64, 5.32], [4.11, 8.11, 2.32], [10.33, 10.44, 4.03], [0.51, 2.72, 0.66], [8.99, 1.85, 8.19], [9.71, 1.95, 5.39], [8.52, 4.52, 1.0], [5.37, 2.32, 3.08], [2.0, 8.77, 3.06]], "Si": [[0.09, 1.41, 4.25], [7.18, 7.93, 0.01], [1.62, 3.28, 10.18], [5.7, 2.88, 10.12]]}}, "density": {"method": "The volume that VASP's r²SCAN+rVV10 gave after the learned potential's quench.", "known_error": "It was 4% from the measured density (root mean square) in 45 oxide glasses and dense films.", "g_per_cm3": 2.15}, "thermal_conductivity": {"method": "Calculated by the harmonic theory of Allen and Feldman, in r²SCAN+rVV10 without spin, by our plane-wave PAW DFT code. That relaxed the cell's atoms again at its volume, to 0.003 eV/Å, and found its force constants by perturbation theory, at 500 eV and Γ. They were interpolated to 4×4×4 wavevectors, with the long-ranged forces of the Born charges. A mode's diffusivity sums its couplings to the others by the heat flux, and we gave that sum's delta function a Gaussian's standard deviation of 1.9 meV, which is four spacings of the lower half of the modes. The modes have Bose–Einstein statistics, and the structure is frozen at every temperature. Anharmonicity, the long free paths of sound waves, any electrons' heat and a film's interfaces are left out.", "known_error": "It usually reads low, and it failed its check on films. For about 55 bulk oxide glasses at room temperature, it gave a median 0.8 of the measured value, and 0.65 to 1.1 for eight in ten. About a quarter of those were measured as diffusivities, which we multiplied by our own heat capacities. For 19 oxide and nitride films the median was 0.8 too, but that range was 0.5 to 1.6, and it predicted the changes between one laboratory's films no better than assuming none. In–Zn and In–Ga–Zn oxides read 0.45 to 0.75, and no oxide of Hf or Zr could be checked. Other temperatures are nearly unchecked, and the cold values can be much lower still, as Si₃N₄'s was at 100 K.", "at_300_k_w_per_m_k": 0.699, "along_x_y_and_z_at_300_k_w_per_m_k": [0.699, 0.824, 0.574], "by_temperature_w_per_m_k": {"100 K": 0.33, "150 K": 0.458, "200 K": 0.557, "250 K": 0.635, "300 K": 0.699, "400 K": 0.798, "500 K": 0.868, "600 K": 0.919}}, "dielectric_response": {"method": "Perturbation theory in r²SCAN+rVV10 by our DFT code, on a shifted 2×2×2 mesh, with the ions' part from the harmonic modes at Γ. One soft mode can dominate that part in a cell.", "known_error": "These weren't themselves checked against measurements. In 356 oxide cells both constants were a median 2% above those of a method in VASP, whose static constant erred by about 25% against measured oxides. That one was 1.6 to 1.8 times too high for five of nine films with much La or Zr, and only 0.4 to 0.6 of the four highest measured constants, those of Nb₂O₅, SrTa₂O₆, LaLuO₃ and a bismuth borate.", "electronic_dielectric_constant": 2.28, "static_dielectric_constant": 5.1, "mean_born_charges_e": {"B": 2.22, "Mg": 2.03, "O": -1.57, "Si": 3.2}}, "run_times": ["r²SCAN+rVV10 relaxation, perturbation theory with a field and Allen–Feldman sums in our DFT code (98 atoms): 334 s on 16 vCPUs (AMD EPYC)."]}